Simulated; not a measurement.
{"formula": "KAuCl2", "space_group": "R-3m", "property": "relaxed structure and formation energy", "method": {"name": "r²SCAN+rVV10", "program": "our DFT code"}, "notes": ["A learned potential took the relaxation's first steps, and DFT finished it. No distortion of lower symmetry was looked for, except any that an order of spins or orbitals brings, so the crystal may be unstable against one.", "The values with spin–orbit coupling rest on a further run, with no atom moved. All the others leave it out. In our tests on six compounds, our DFT code and VASP differed by 0.01 eV per atom on average in the coupling's effect on the formation energy.", "The hull is built from a list of measured and predicted phases of these elements, in the same method. Most of those were relaxed by a learned potential and then loosely by DFT, which in a few left the potential's cell as it was.", "In our tests the cohesive energies of 22 transition metals missed by 0.4 eV per atom on average, and a compound carries its elements' errors in proportion.", "The formation energy is relative to bcc K, fcc Au and Cl₂ molecules.", "Our list of phases has no other structure of this formula, so none was compared.", "In our tests on compounds of Rh, Ir, Pd, Pt or Au with oxygen or a halogen, the gap in r²SCAN+rVV10 was typically 30 to 50% narrower than HSE06's, which may itself be too wide.", "With spin–orbit coupling a gap in r²SCAN+rVV10 is usually too narrow, so it needn't be nearer the real one than the gap without."], "values": {"formation_energy_eV_per_atom": -1.223, "energy_above_hull_meV_per_atom": 122, "cohesive_energy_eV_per_atom": 3.06, "band_gap_eV": 3.88, "gap_is_direct": false, "least_direct_gap_eV": 4.15, "density_g_per_cm3": 3.57, "volume_Å3_per_atom": 35.74, "magnetic_order": "none", "formation_energy_with_spin_orbit_eV_per_atom": -1.205, "band_gap_with_spin_orbit_eV": 3.59, "least_direct_gap_with_spin_orbit_eV": 3.82, "dimensions_of_bonding": 3, "is_polar": false, "nearest_neighbours_Å": {"Au–Cl": 2.27, "K–Cl": 3.08}, "neighbours": {"K": "6 Cl at 3.08 Å [KCl₆ octahedron, angles 80 to 100°]", "Au": "2 Cl at 2.27 Å (180° apart)", "Cl": "1 Au at 2.27 Å and 3 K at 3.08 Å"}, "lowest_mixture_of_other_formulas": [{"formula": "KAuCl4", "space_group": "P2_1/c", "share_of_atoms": 0.5, "formation_energy_eV_per_atom": -1.166, "structure_is_from": "the Materials Project"}, {"formula": "KCl", "space_group": "Fm-3m", "share_of_atoms": 0.333, "formation_energy_eV_per_atom": -2.288, "structure_is_from": "the Materials Project"}, {"formula": "Au", "share_of_atoms": 0.167}], "energy_above_that_mixture_meV_per_atom": 122}, "structure": {"cell": {"a": 4.718, "c": 22.251}, "sites": [["K", "3a", 0, 0, 0], ["Au", "3b", 0, 0, 0.5], ["Cl", "6c", 0, 0, 0.398]], "relaxed_in": "r²SCAN+rVV10", "before_relaxation": {"source": "a calculated one from the Open Quantum Materials Database", "space_group": "R-3m", "cell": {"a": 4.971, "c": 21.768}, "sites": [["K", "3a", 0, 0, 0], ["Au", "3b", 0, 0, 0.5], ["Cl", "6c", 0, 0, 0.3947]]}}, "notes_on_the_results": {"notes": ["No moments survive from a start with parallel spins.", "The band gap is indirect, from the zone-boundary point k = (0, 0, 1.5) to Γ. The least direct gap lies at Γ. Here k is in the reciprocal axes of the conventional cell."], "on_the_method": {"known_error": "On compounds with a large volume per atom in our tests, it missed measured formation enthalpies by 0.06 eV per atom and volumes by 1.7% on average. Its competing phases and elements may have used any of our builds. Put on one zero, their energies agreed within 0.13 meV per atom in nine of ten, but about one magnetic run in fifty ended in another state."}}, "run_times": {"relaxation_and_ground_state": ["The learned potential PET-MAD, first guess at the structure, which DFT may not use (4 atoms): 10 s on 4 vCPUs (AMD EPYC).", "Our DFT code, r²SCAN+rVV10 single point, 2 runs (4 atoms): 6 s (49 k-points) and 7 s (64 k-points, spin-polarised) on 4 vCPUs (Intel Xeon).", "Our DFT code, r²SCAN+rVV10 relaxation, 2 runs (4 atoms): 9 s (64 k-points, 7 steps) and 10 s (256 k-points, 2 steps) on 4 vCPUs (Intel Xeon).", "Our DFT code, r²SCAN+rVV10 single point with band energies, 2 runs (4 atoms, 64 k-points): 6 s (bands at 6 k-points) and 9 s (bands at 48 k-points) on 4 vCPUs (Intel Xeon).", "Our DFT code, r²SCAN+rVV10+SOC single point with band energies (4 atoms, 49 k-points, bands at 10 k-points): 11 s on 4 vCPUs (Intel Xeon).", "Our DFT code, r²SCAN+rVV10+SOC single point with band energies (4 atoms, 49 k-points, with a search for the band edges over many further k-points): 5 s on 16 vCPUs (Intel Xeon).", "Together these used 5.9 vCPU-minutes."]}}